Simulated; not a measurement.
{"property": "migration barrier of a dopant or an impurity", "host": "HfO2", "host_structure": "polar orthorhombic", "guest": "Pd", "defect": "interstitial Pd", "charge": 2, "unpaired_electrons": 0, "choice_of_charge": "A rough first look in r²SCAN tried the charges +2, +1 and 0. This one was taken as the lowest of those over part of the gap. It needn't be the stable one at a given Fermi level.", "definition": "The highest point of the lowest path that was found on which the guest can travel without end in at least one direction, counted from the defect's lowest form (a form is a relaxed local minimum), at a fixed charge and spin. As for diffusion in equilibrium, the path needn't pass through that form, though a guest that starts there has to get out of it first. The guest may take a host atom's site while that atom stays beside it (within 3.3 Å for the lowest form, unless the path has a lower one, and about 4.7 Å on the way, or 0.3 Å more in the larger cell). It leaves out the energy to form the defect, and any trapping at others.", "method": "Plane-wave PAW DFT in our DFT code, on the host's r²SCAN lattice, with the supercell fixed and all atoms free. Forms were relaxed from many starts and joined by climbing-image elastic bands, in r²SCAN at 420 eV, in 96 sites with one mean-value k-point. The search then went on from its low forms and hops in 288 sites with the Γ point. In all it took 144 relaxations and 106 bands in r²SCAN. r²SCAN's barrier is from single points on the deciding structures, at 520 eV with one mean-value k-point. HSE06's adds to each of those the change from r²SCAN to HSE06 in the 96-site cell, where both relaxed the forms and the bands. HSE06 had no search of its own. The barrier has no spin polarisation. Single points at 420 eV, with the searches' k-points, then tested the lowest form and the highest saddle against r²SCAN's triplet and, if that lay under 2.5 eV above, against a start with opposite spins. Warnings about magnetism can come from those. A charged cell has a uniform background, and no correction, which would nearly cancel in a barrier. There is no zero-point, thermal, spin–orbit or added dispersion term.", "known_errors": "Against measured barriers of interstitials, r²SCAN missed 13 in covalent semiconductors, mostly silicon, by 0.11 eV on average (at worst 0.75 too low); 5 of H, Li and He in TiO₂, SnO₂ and In₂O₃ by 0.42 eV on average (at worst 1.15 too low); and 10 loosely measured ones, most in nitrides, by 0.43 eV on average (at worst 1.15 too low). HSE06 did about as well. None was of a halogen or in HfO₂, ZrO₂ or Al₂O₃, and a measured barrier can include trapping or be along a harder direction. The search can miss a lower form or path. A second one, with other random starts and twice the effort, moved 3 of 97 barriers by over 0.1 eV. VASP, on the same structures, came within 0.02 eV of 18 r²SCAN barriers of closed-shell defects in hosts with a gap, on average, and 0.11 at worst.", "migration_barrier_eV": {"r2SCAN": 2.02, "HSE06": 2.14}, "r2SCAN_barrier_is_for_travel": "along [0 0 1]", "directions": {"about": "These are r²SCAN's as relaxed, and those by extent count from form A. Directions and planes are in the conventional cell, and stand for their equivalents, which together may span more dimensions than one path does. All but the lowest had a lighter search, and so are upper bounds.", "r2SCAN_barriers_by_extent_of_travel_eV": {"along [0 0 1]": 2.02, "within the (0 1 0) plane": 2.12, "in all three dimensions": 3.79}}, "path": {"about": "Structures and energies here are r²SCAN's as relaxed, before the final single points, and energies count from form A. A letter stands for all of a form's copies by symmetry, and a hop may be taken either way. Up to five of the lowest forms are listed, with those on the path. Other atoms than those named may lie well off their sites.", "forms": {"A": {"r2SCAN_energy_eV": 0.0, "is": "Pd between the sites. Nearest to the guest are 4 O at 1.95 to 2.03 Å and 1 O at 2.38 Å."}, "B": {"r2SCAN_energy_eV": 0.71, "is": "Pd between the sites, with a displaced Hf atom 2.5 Å from it. Nearest to the guest are 4 O at 1.94 to 2.04 Å."}, "C": {"r2SCAN_energy_eV": 0.81, "is": "Pd between the sites. Nearest to the guest are 4 O at 1.95 to 2.07 Å and 1 Hf at 2.38 Å."}, "D": {"r2SCAN_energy_eV": 1.0, "is": "Pd between the sites. Nearest to the guest are 4 O at 1.98 to 2.03 Å, 1 O at 2.35 Å and 1 Hf at 2.36 Å."}, "E": {"r2SCAN_energy_eV": 1.04, "is": "Pd between the sites. Nearest to the guest are 4 O at 1.90 to 2.05 Å."}, "F": {"r2SCAN_energy_eV": 1.18, "is": "Pd between the sites. Nearest to the guest are 4 O at 1.97 to 2.05 Å, 1 O at 2.44 Å and 1 Hf at 2.45 Å."}, "G": {"r2SCAN_energy_eV": 1.57, "is": "Pd between the sites. Nearest to the guest are 4 O at 1.93 to 2.11 Å."}}, "hops": [{"hop": 1, "between": ["A", "G"], "largest_moves": "Pd by 1.6 Å", "r2SCAN_energies_along_it_eV": [0.0, 0.32, 1.37, 2.02, 1.8, 1.57], "is_the_highest": true, "its_moments_or_occupations_change_on_the_way": true}, {"hop": 2, "between": ["G", "F"], "largest_moves": "Pd by 1.4 Å", "r2SCAN_energies_along_it_eV": [1.57, 1.88, 1.73, 1.68, 1.36, 1.18]}, {"hop": 3, "between": ["A", "F"], "largest_moves": "Pd by 1.2 Å", "r2SCAN_energies_along_it_eV": [0.0, 0.4, 1.88, 1.36, 1.18]}], "a_sequence_of_hops_that_repeats": [1, 2, 3], "at_the_highest_saddle": "Nearest to the guest are 3 O at 1.92 to 2.03 Å and 1 O at 2.25 Å."}, "r2SCAN_as_relaxed_by_sites_in_the_supercell_eV": {"96": 1.89, "288": 2.02, "96, for the larger cell's form and saddle": 1.79}, "structures": {"about": "The cells are the host's r²SCAN ones. The atoms are those within 4.5 Å of the guest, in Å from it, as r²SCAN relaxed them. The saddle needn't lie beside the lowest form.", "space_group": "Pca2_1 (29)", "conventional_cell_ang": [[5.246, 0.0, 0.0], [0.0, 5.03, 0.0], [0.0, 0.0, 5.059]], "supercell_ang": [[10.493, 0.0, 10.118], [10.493, 0.0, -10.118], [0.0, 15.091, -10.118]], "lowest_form": ["Pd 0.00 0.00 0.00", "O -1.11 -1.32 0.91", "O 1.30 0.98 -1.08", "O -0.48 -1.20 -1.53", "O -0.06 1.39 1.48", "O -1.49 1.59 -0.97", "Hf -2.55 -0.12 -0.24", "Hf 0.91 -0.23 2.49", "O 1.80 -1.65 1.09", "Hf 0.43 -2.71 -0.19", "Hf 0.38 2.71 -0.33", "O 2.03 -1.49 -1.51", "Hf 0.79 -0.21 -2.92", "O 2.53 0.77 1.57", "Hf 3.11 -0.22 -0.24", "O -2.82 0.82 1.57", "O -0.61 -1.22 3.50", "O -0.16 1.48 -3.51", "Hf -1.93 2.50 2.27", "O -0.16 -3.58 1.58", "O -1.34 -3.56 -1.00", "O -3.29 -1.57 -1.53", "Hf -1.95 -2.60 2.32", "O 1.77 3.48 0.99", "O -0.85 3.83 0.99", "O -3.63 -1.51 1.02", "Hf -1.92 2.48 -2.82", "Hf -1.89 -2.59 -2.79", "O 3.88 1.48 -0.99", "O -0.83 -1.19 -4.04", "O -0.70 3.94 -1.57", "O 1.96 3.50 -1.55", "O -4.12 0.83 -1.03", "O 2.50 0.79 -3.54", "O 2.05 -1.57 3.61", "O 1.33 0.81 4.16", "O -1.32 1.45 4.01"], "highest_saddle": ["Pd 0.00 0.00 0.00", "O -0.56 1.66 -0.78", "O 0.93 -1.72 0.30", "O -1.73 -1.06 -0.12", "O 0.49 1.11 1.89", "Hf 2.19 -0.10 1.11", "Hf -1.50 0.09 -2.05", "O 2.48 1.28 -0.46", "O -0.40 -1.62 -2.50", "Hf -0.99 2.69 0.97", "Hf -0.95 -2.77 0.80", "O -0.37 -1.64 2.58", "O -2.86 1.09 -0.72", "O 0.26 1.05 -3.05", "O -2.27 1.36 1.91", "Hf 1.28 2.47 -1.75", "O 2.20 -0.94 -2.47", "Hf 1.36 -2.65 -1.82", "Hf -1.28 0.03 3.27", "O 0.81 3.47 0.09", "O 3.56 -1.02 0.02", "Hf -3.68 0.05 0.77", "O 2.35 -0.98 2.89", "O 0.12 -3.97 -0.52", "O -2.99 -0.98 2.53", "O 3.18 1.34 2.14", "O -3.09 -0.99 -2.67", "O -2.41 1.54 -3.17", "Hf 3.94 0.07 -1.79", "Hf 1.45 2.41 3.33", "O -0.38 3.50 -2.62", "O -0.31 3.45 2.72", "O 2.89 1.46 -3.01", "O -2.52 -3.62 -0.50", "Hf 1.32 -2.70 3.33"]}, "warnings_in_any_run_including_those_set_aside": {"cutoff_below_recommended": "The cutoff of 420 eV is below the recommended 500 eV.", "changed_orbitals": "An atom's p, d or f electrons moved to other orbitals or atoms between two SCF runs.", "neb_electronic_states": "The barrier may be based on energies from two different electronic states.", "neb_end_point": "The first end point is at least 1.174 eV higher than another geometry on the same side of the energy maximum, so the barrier from this end point is underestimated.", "lost_moment": "An atom or the cell lost its initial magnetic moment."}, "run_times": ["a first look at one charge, with several r²SCAN relaxations side by side, in our DFT code (97 atoms): 700 s on 16 vCPUs (AMD EPYC).", "a stretch of the search, which is many r²SCAN relaxations and elastic bands, in our DFT code, 6 runs (97 to 289 atoms): 1,133 to 6,746 s each on 16 vCPUs (AMD EPYC).", "r²SCAN single point, in our DFT code, 2 runs (97 atoms): 32 to 45 s each on 16 vCPUs (AMD EPYC).", "r²SCAN single point, at the higher cutoff and on the finer mesh, in our DFT code, 5 runs (289 atoms): 224 to 260 s each on 16 vCPUs (AMD EPYC).", "relaxations in r²SCAN and then in HSE06, in our DFT code (97 atoms): 178 s on 16 vCPUs (AMD EPYC).", "elastic bands in r²SCAN and then in HSE06, with their ends' relaxations, in our DFT code, 4 runs (97 atoms): 694 to 1,299 s each on 16 vCPUs (AMD EPYC).", "HSE06 single point, in our DFT code (97 atoms): 134 s on 16 vCPUs (AMD EPYC).", "r²SCAN single points that test a closed shell against spin-polarised states, in our DFT code (289 atoms): 734 s on 16 vCPUs (AMD EPYC).", "r²SCAN and HSE06 single points that test a closed shell against spin-polarised states, in our DFT code, 2 runs (97 atoms): 639 to 782 s each on 16 vCPUs (AMD EPYC)."]}